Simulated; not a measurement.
{"formula": "Ag2Sc2PuS6", "space_group": "C2/m", "property": "Bader charges", "method": {"name": "r²SCAN, with Bader's analysis of the density", "program": "our DFT code", "known_error": "In our tests on over 100 crystals, our DFT code's and VASP's mean charges of an element differed by 0.01 e in the median, and by about 0.3 e at most, in perchlorates, where our DFT code's match a calculation with all the electrons."}, "notes": ["A Bader charge is not an oxidation state: in a salt it's usually smaller, and in an alloy it also counts how the atoms share the space.", "Our own script averages the atoms' charges, and gives any maximum of the density on a bond between two like atoms of a non-metal or metalloid to those atoms.", "The values leave out spin–orbit coupling.", "The remaining notes are on the crystal's structure and ground state.", "A partly filled 5f shell has several states in r²SCAN, and a calculation can end in one that is up to 0.1 eV per atom above the lowest, with another gap and another ranking of the magnetic orders.", "r²SCAN puts the filled 5f levels of plutonium too high and the empty ones too low, so the real gap may be much wider than r²SCAN's.", "r²SCAN can choose the wrong magnetic order, or give one to a crystal that really has none."], "caution": "The crystal's structure or ground state is in some doubt; see the notes after the results.", "values": {"mean_charges_e": {"Ag": 0.48, "Sc": 1.88, "Pu": 1.92, "S": -1.11}, "mean_basin_volumes_Å3": {"Ag": 19.5, "Sc": 10.2, "Pu": 18.1, "S": 27.6}}, "structure": {"cell": {"a": 6.603, "b": 11.611, "c": 6.456, "beta": 100.5}, "sites": [["Ag", "4g", 0, 0.1282, 0], ["Sc", "4h", 0, 0.3344, 0.5], ["Pu", "2c", 0, 0, 0.5], ["S", "4i", 0.3027, 0, 0.2754], ["S", "8j", 0.2084, 0.1744, 0.7213]], "relaxed_in": "r²SCAN", "starting_structure": "a calculated one from the Alexandria database"}, "ground_state": {"method": "r²SCAN", "program": "our DFT code", "energy_above_hull_meV_per_atom": 29, "magnetic_order": "antiferromagnetic", "kind_of_order_is_decided_in_this_method": false}, "notes_on_the_results": {"notes": ["The remaining notes are on the crystal's structure and ground state.", "The ground state's moments on plutonium are the spins alone, without the orbital moments that spin–orbit coupling brings. The real moments on plutonium, and their order, may be quite different, or they may vanish.", "The magnetic order is undecided, since the lowest states are too close to rank with confidence.", "In its magnetic order, a distortion strains the crystal by up to 0.3% and shifts atoms by up to 0.01 Å, which is averaged out in the structure that is given."]}, "run_times": {"this_property": ["Our DFT code, r²SCAN single point with Bader charges (22 atoms, 96 k-points, spin-polarised): 4.5 min on 16 vCPUs (Intel Xeon)."]}}